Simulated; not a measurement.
{"formula": "AlP", "space_group": "F-43m", "property": "barrier to an ion's migration", "of": {"ion": "Al", "charge": 3, "mechanism": "interstitial", "path": "the easiest"}, "method": {"name": "r²SCAN in a supercell, on paths from nudged elastic bands in the learned potential PET-MAD", "program": "The DFT code, with UPET 0.3.1 and ASE 3.30 for the paths", "known_error": "For insulators' own interstitials we have compared only four barriers with measurements, and plain r²SCAN was 0.2 to 0.4 eV too low for F in three fluorites, and 0.06 for Ag in AgBr; the highest of those barriers is about 1.0 eV."}, "notes": ["The barrier is the least energy, above the lowest form of one isolated interstitial, at which the hops that were found join into an endless path. The energy to make the interstitial, its binding to other defects, and zero-point motion are left out.", "The supercell has 54 atoms and repeats every 11.6 Å, with the crystal's lattice held. The interstitial is made by adding Al³⁺, against a uniform background charge, so no polaron goes with it. A real interstitial may take a lower charge than that.", "The potential's own values and the hops' lengths come from structures that the learned potential PET-MAD relaxed and DFT didn't. The potential was trained on r²SCAN, and has no notion of charge.", "Within one search, any second potential only recalculates the energies, with no atom moved, and its figures aren't given here.", "The search follows a limited number of forms and hops, and can miss a lower path.", "Fixed settings of the search for hops, unless a run says otherwise: BFGS relaxes the defect's forms to 0.015 eV/Å or for 150 steps, whichever comes first. A band starts with 5 to 9 images between its ends, and has springs of 1 eV/Å² and the improved tangent. FIRE moves it to 0.3 eV/Å or for 25 steps, and then, with its top image climbing and looser limits for the others, to 0.04 eV/Å or for 80 steps. A band that passes a resting place is split there. A top image that hasn't settled is then moved on its own, by BFGS. A hop is given up if its ends relax to other places, if over 0.12 eV/Å is left on its top image, or if an atom jumps over 2.2 Å between images. In a larger cell BFGS relaxes each form and saddle to 0.01 eV/Å or for 110 steps, with a saddle kept from moving along its band. Any band still running 120 minutes into the search is stopped, and so is any relaxation at 180 minutes.", "Fixed settings of DFT's correction of a hop: it takes up to 10 quasi-Newton steps, which start from the potential's force constants and move no atom over 0.2 Å. They end once the next is predicted to change the energy by under 0.02 eV, or 0.06 after the last that is allowed, and that change is added. A saddle whose first forces reach 0.15 eV/Å (rms) is also tested by a step off it.", "The remaining notes are on the crystal's structure and ground state.", "The gap in r²SCAN is typically 20 to 30% too narrow, by our tests."], "caution": "Some of these results are doubtful; see the notes after them.", "values": {"barrier_eV": 1.38, "path_crosses_the_crystal": "in all three directions", "hops_calculated_in_DFT": [{"between": "form A and form B", "length_Å": 2.37, "direction": "along ⟨111⟩", "saddle_above_the_lowest_form_eV": 1.38}, {"between": "form B and form B", "atoms_move_by_Å": [2.37, 2.37], "saddle_above_the_lowest_form_eV": 1.9}], "neighbours_of_the_moving_ion": {"at_the_limiting_saddle": "3 P at 2.33 Å and 3 Al at 2.57 Å", "nearest_other_atom_there": "Al at 3.28 Å", "nearest_P_there_had_they_not_moved": "2.33 Å"}, "by_the_learned_potential_alone": {"barrier_without_size_correction_eV": null, "energies_along_the_limiting_hop_without_size_correction_eV": [0.0, 0.28, 0.93, 1.18, 0.97, 0.6, 0.49], "limiting_hop_bows_by_Å": 0.0}}, "structure": {"cell": {"a": 5.479}, "sites": [["Al", "4a", 0, 0, 0], ["P", "4c", 0.25, 0.25, 0.25]], "relaxed_in": "r²SCAN", "starting_structure": "a measured one from the Crystallography Open Database"}, "ground_state": {"method": "r²SCAN", "program": "dft", "energy_above_hull_meV_per_atom": 0, "magnetic_order": "none"}, "notes_on_the_results": {"notes": ["As the potential relaxes it in this supercell, without DFT, the interstitial can rest in several forms. Form A is at (0.00, 0.00, 0.50), with 4 P at 2.37 Å and 6 Al at 2.87 Å. Form B, which is 0.49 eV higher, is at (0.25, 0.25, 0.75), with 6 P at 2.73 Å and 4 Al at 2.57 Å.", "The barrier isn't corrected for the strain between the defect and its periodic copies, which is often worth 0.1 eV. The potential's correction, from a cell of 324 atoms (20.1 Å), wasn't applied, since the potential is too far from r²SCAN here.", "On the potential's interstitial and saddle, r²SCAN found forces of 0.25 eV/Å (rms). Relaxing them in r²SCAN moved atoms by up to 0.30 Å. That took 1 step for the interstitial and 2 steps for the saddle.", "The potential's own barrier has no value, since the interstitial's forms shift against each other by 0.18 eV between supercells of 54 and 324 atoms. Taken as they stand, its energies give 1.18 eV in this supercell."]}, "run_times": {"this_property": ["The learned potential PET-MAD, relaxations and nudged elastic bands for an interstitial's hops (55 atoms, at least 2 paths, minima and saddles relaxed again with 325 atoms): 70 s on 16 vCPUs (AMD EPYC).", "The learned potential PET-MAD, finite-difference Hessian to precondition DFT's steps, 3 runs (55 atoms): 42 to 65 s each on 4 vCPUs (AMD EPYC), summing to 2.9 min.", "r²SCAN single point, 13 runs (55 atoms, 1 k-point, charged cell): 14 to 46 s each on 4 vCPUs, summing to 4.8 min.", "Together these used 49 vCPU-minutes."]}}